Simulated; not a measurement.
{"series": "β-Hydride elimination from NiPr2 in B(NiPr2)Z2, in the gas", "what_changes": "the ligand Z, which stays", "about": "These values are gathered from the members' own records, and the series may have further members that aren't given here. A pair of members is compared in the methods that have both. The methods disagree on it if two put it in opposite orders, each by more than any stated margin, and it's otherwise too close to tell if one is within that margin. Signs are counted likewise. A percentage is null where the mean size is within the margin. Agreement between methods doesn't show that they're right.", "quantities": [{"quantity": "the reaction's enthalpy at 298 K, in kJ/mol", "methods_and_checks": ["Single points, in Gaussian bases, on PBE0-D3(BJ) structures, with shared vibrational and spin–orbit terms. CCSD(T) is in a triple-zeta basis, with MP2's correction to quadruple zeta. A member may never have been made. The check that follows covers only the members that are marked as within it. On 16 measured enthalpies of reductive elimination (of H2, CH4, SiH4 or a halogen, mostly from groups 13 and 14), ωB97M-V is off by a mean of 11 kJ/mol (3.7%), and passes the marks that were set beforehand."], "members": [{"member": "BH2(NiPr2) (Z = H)", "ωB97M-V": 230.6, "PBE0-D3(BJ)": 238.3, "r²SCAN-D4": 229.2, "ωB97M(2)": 230.9, "CCSD(T)": 227.3}, {"member": "BMe2(NiPr2) (Z = Me)", "ωB97M-V": 189.1, "PBE0-D3(BJ)": 193.1, "r²SCAN-D4": 182.2, "ωB97M(2)": 190.3, "CCSD(T)": 190.3}, {"member": "BCl2(NiPr2) (Z = Cl)", "ωB97M-V": 194.5, "PBE0-D3(BJ)": 199.4, "r²SCAN-D4": 188.3, "ωB97M(2)": 195.1, "CCSD(T)": 192.7}, {"member": "B(NiPr2)3 (Z = NiPr2, diisopropylamido)", "ωB97M-V": 90.6, "PBE0-D3(BJ)": 90.9, "r²SCAN-D4": 78.7, "ωB97M(2)": 84.4}], "agreement": {"margin": 4.0, "all methods": {"on_each_member's_sign": {"agree": 4, "disagree": 0}, "on_each_pair's_order": {"agree": 5, "disagree": 0, "too_close_to_tell": 1}}, "PBE0-D3(BJ) against ωB97M-V": {"on_each_member's_sign": {"agree": 4, "disagree": 0}, "on_each_pair's_order": {"agree": 6, "disagree": 0}, "mean_difference": 4.23, "mean_absolute_difference_as_percent_of_the_mean_size": 2.4, "mean_absolute_difference_in_changes_between_members_as_percent_of_their_mean_size": 5.4}, "r²SCAN-D4 against ωB97M-V": {"on_each_member's_sign": {"agree": 4, "disagree": 0}, "on_each_pair's_order": {"agree": 6, "disagree": 0}, "mean_difference": -6.6, "mean_absolute_difference_as_percent_of_the_mean_size": 3.7, "mean_absolute_difference_in_changes_between_members_as_percent_of_their_mean_size": 7.6}, "ωB97M(2) against ωB97M-V": {"on_each_member's_sign": {"agree": 4, "disagree": 0}, "on_each_pair's_order": {"agree": 6, "disagree": 0}, "mean_difference": -1.02, "mean_absolute_difference_as_percent_of_the_mean_size": 1.2, "mean_absolute_difference_in_changes_between_members_as_percent_of_their_mean_size": 5.3}, "CCSD(T) against ωB97M-V": {"on_each_member's_sign": {"agree": 3, "disagree": 0}, "on_each_pair's_order": {"agree": 2, "disagree": 0, "too_close_to_tell": 1}, "mean_difference": -1.3, "mean_absolute_difference_as_percent_of_the_mean_size": 1.0, "mean_absolute_difference_in_changes_between_members_as_percent_of_their_mean_size": 10.8}}}, {"quantity": "the saddle point's enthalpy over the separate reactants at 298 K, in kJ/mol", "methods_and_checks": ["Single points, in Gaussian bases, on PBE0-D3(BJ) structures, with shared vibrational and spin–orbit terms. CCSD(T) is in a triple-zeta basis, with MP2's correction to quadruple zeta. A member may never have been made. The check that follows covers only the members that are marked as within it. A check on 9 measured activation energies (of β-hydride elimination from alkyls of B, Al and Ga, and of the decay of SiH4, Si2H6 and GeH4) missed its marks, as only 5 gave a saddle in PBE0. With ωB97M-V added for such saddles, 9 of the same cases give one, and ωB97M-V is off by a mean of 10 kJ/mol (6.3%), and most on Si2H6, whose saddle lies under its products. Its changes between like molecules are 83% off, and too few are clear for a verdict."], "members": [{"member": "BH2(NiPr2) (Z = H)", "note": "In enthalpy the saddle lies below the separate products, so parting those takes more than this barrier.", "ωB97M-V": 186.4, "PBE0-D3(BJ)": 181.3, "r²SCAN-D4": 172.4, "ωB97M(2)": 190.3, "CCSD(T)": 193.3}, {"member": "BMe2(NiPr2) (Z = Me)", "ωB97M-V": 203.6, "PBE0-D3(BJ)": 201.7, "r²SCAN-D4": 191.7, "ωB97M(2)": 205.9, "CCSD(T)": 207.5}, {"member": "BCl2(NiPr2) (Z = Cl)", "ωB97M-V": 203.7, "PBE0-D3(BJ)": 199.3, "r²SCAN-D4": 192.6, "ωB97M(2)": 209.9, "CCSD(T)": 213.8}, {"member": "B(NiPr2)3 (Z = NiPr2, diisopropylamido)", "ωB97M-V": 252.4, "PBE0-D3(BJ)": 249.7, "r²SCAN-D4": 237.8, "ωB97M(2)": 256.2}], "agreement": {"margin": 4.0, "all methods": {"on_each_member's_sign": {"agree": 4, "disagree": 0}, "on_each_pair's_order": {"agree": 5, "disagree": 0, "too_close_to_tell": 1}}, "PBE0-D3(BJ) against ωB97M-V": {"on_each_member's_sign": {"agree": 4, "disagree": 0}, "on_each_pair's_order": {"agree": 5, "disagree": 0, "too_close_to_tell": 1}, "mean_difference": -3.52, "mean_absolute_difference_as_percent_of_the_mean_size": 1.7, "mean_absolute_difference_in_changes_between_members_as_percent_of_their_mean_size": 5.7}, "r²SCAN-D4 against ωB97M-V": {"on_each_member's_sign": {"agree": 4, "disagree": 0}, "on_each_pair's_order": {"agree": 5, "disagree": 0, "too_close_to_tell": 1}, "mean_difference": -12.9, "mean_absolute_difference_as_percent_of_the_mean_size": 6.1, "mean_absolute_difference_in_changes_between_members_as_percent_of_their_mean_size": 6.4}, "ωB97M(2) against ωB97M-V": {"on_each_member's_sign": {"agree": 4, "disagree": 0}, "on_each_pair's_order": {"agree": 5, "disagree": 0, "too_close_to_tell": 1}, "mean_difference": 4.05, "mean_absolute_difference_as_percent_of_the_mean_size": 1.9, "mean_absolute_difference_in_changes_between_members_as_percent_of_their_mean_size": 6.0}, "CCSD(T) against ωB97M-V": {"on_each_member's_sign": {"agree": 3, "disagree": 0}, "on_each_pair's_order": {"agree": 2, "disagree": 0, "too_close_to_tell": 1}, "mean_difference": 6.97, "mean_absolute_difference_as_percent_of_the_mean_size": 3.5, "mean_absolute_difference_in_changes_between_members_as_percent_of_their_mean_size": 35.8}}}]}